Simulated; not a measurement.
{"formula": "Cs2LiScCl6", "space_group": "R-3m", "property": "Seebeck coefficient against doping and temperature", "of": {"carriers": "holes"}, "method": {"name": "Boltzmann equation at a constant relaxation time, on r²SCAN's bands with spin–orbit coupling and without rVV10", "program": "The DFT code and BoltzTraP2 26.3.1", "known_error": "In our only tests with gaps over 1 eV in r²SCAN, on three oxides and TiCoSb, whose gaps reach 2.2 eV, it fell short of all 14 measured coefficients, typically by a third. Our checks add no k-points between the lines that a note describes, so a value can occasionally be off by several times what they show, above all where many bands cross near an edge, as in a supercell."}, "notes": ["Each mass is that of one parabolic band with as many holes and the same conductivity or Seebeck coefficient.", "The values without an axis are for grains of all orientations side by side.", "While one sign of carrier conducts, the coefficient depends on how the relaxation time changes with energy, and not on its length. The second set of values has scattering in proportion to the density of states, which in doped crystals missed measurements by more, nearly always falling short, and sometimes had the wrong sign.", "Doping only moves the Fermi level in the static crystal's bands, which is crude at 10²¹ per cm³. Phonon drag and polarons are left out, and whether the crystal can be so doped or so heated isn't calculated.", "The remaining notes are on the crystal's structure and ground state.", "The gap of a halide in r²SCAN+rVV10 is typically 25 to 35% too narrow, by our tests."], "caution": "Some of these results are doubtful; see the notes after them.", "structure": {"cell": {"a": 7.224, "c": 35.647}, "sites": [["Cs", "6c", 0, 0, 0.1261], ["Cs", "6c", 0, 0, 0.2893], ["Li", "6c", 0, 0, 0.4109], ["Sc", "3a", 0, 0, 0], ["Sc", "3b", 0, 0, 0.5], ["Cl", "18h", 0.1588, 0.8412, 0.4583], ["Cl", "18h", 0.1627, 0.8373, 0.0401]], "relaxed_in": "r²SCAN+rVV10", "starting_structure": "a measured one from the Crystallography Open Database"}, "values": {"net_doping_per_cm3": [1e+18, 1e+19, 1e+20, 1e+21], "seebeck_coefficient_microvolt_per_K": {"300 K": [619, 422, 241, 134], "600 K": [786, 588, 393, 217], "900 K": [852, 653, 456, 264]}, "seebeck_coefficient_with_scattering_by_density_of_states_microvolt_per_K": {"300 K": [520, 322, 132, 2], "600 K": [659, 461, 266, 98], "900 K": [745, 547, 350, 169]}, "seebeck_coefficient_by_axis_microvolt_per_K": {"a": {"300 K": [627, 430, 249, 135], "600 K": [789, 591, 396, 218], "900 K": [852, 653, 456, 264]}, "c": {"300 K": [581, 384, 201, null], "600 K": [null, null, null, null], "900 K": [null, null, null, null]}}, "conductivity_over_relaxation_time_1e18_per_ohm_m_s": {"300 K": [0.0082, 0.081, 0.73, 4.6], "600 K": [0.0042, 0.042, 0.41, 3.6], "900 K": [0.0032, 0.032, 0.32, 3.0]}, "conductivity_over_relaxation_time_by_axis_1e18_per_ohm_m_s": {"a": {"300 K": [0.01, 0.1, 0.92, 6.1], "600 K": [0.0055, 0.055, 0.54, 4.7], "900 K": [0.0042, 0.042, 0.42, 3.9]}, "c": {"300 K": [0.0043, 0.042, 0.35, null], "600 K": [null, null, null, null], "900 K": [null, null, null, null]}}, "fermi_level_below_the_valence_band_top_eV": {"300 K": [-0.12, -0.06, 0.0, 0.08], "600 K": [-0.33, -0.21, -0.09, 0.04], "900 K": [-0.57, -0.39, -0.21, -0.03]}, "conductivity_mass_in_electron_masses": {"300 K": [3.4, 3.5, 3.9, 6.2], "600 K": [6.6, 6.7, 6.8, 7.9], "900 K": [8.8, 8.8, 8.9, 9.4]}, "seebeck_mass_in_electron_masses": {"300 K": [2.6, 2.7, 2.9, 5.2], "600 K": [4.8, 4.8, 4.9, 5.5], "900 K": [5.3, 5.3, 5.4, 5.5]}, "highest_power_factor_over_relaxation_time_1e10_W_per_m_K2_s": {"300 K": 8.2, "600 K": 17, "900 K": 21}, "doping_at_that_power_factor_per_cm3": {"300 K": 1e+21, "600 K": 1e+21, "900 K": 1e+21}, "seebeck_coefficient_at_that_power_factor_microvolt_per_K": {"300 K": 134, "600 K": 217, "900 K": 264}, "gap_of_these_bands_eV": 4.27}, "ground_state": {"method": "r²SCAN+rVV10", "program": "dft", "energy_above_hull_meV_per_atom": 0, "magnetic_order": "none"}, "notes_on_the_results": {"notes": ["The bands have a gap of 4.27 eV, against a gap of 4.28 eV without spin–orbit coupling.", "Within 0.3 eV of their top, the valence bands have maxima at Γ (one valley), at the zone-boundary point k = (0, 0, 1.5) (one valley, 0.09 eV lower), at Γ (one valley, 0.12 eV lower), at the zone-boundary point k = (0, 0, 1.5) (one valley, 0.15 eV lower) and further off at other points. Here k is in the reciprocal axes of the conventional cell. Valleys with a barrier of under 15 meV between them count as one. Where two bands cross, the interpolation can make the crossing look like a valley.", "The sums count the calculated bands' states within 1.2 eV of the band edges, with BoltzTraP2's limit on the Fermi function's argument (fd._FD_XMAX) set to 60. For the second set, our script finds the mean squared velocity at each energy in bins of 0.005 meV, on up to eight randomly shifted k-meshes.", "BoltzTraP2 interpolated the bands from 72 k-points that symmetry leaves distinct, and misses further points near the edges by about 2 meV. The crystal's lattice planes lie up to 11.9 Å apart, so each k-point near a band edge was put on a line of 12 across the zone, at right angles to those planes. As a check, the sums were repeated with lines of half as many, and with a Fourier series that is smoother from one line to the next, each time with other random shifts. That changes the given tables of Seebeck coefficients and conductivities by 4% or less, with a coefficient's size taken as at least 86 μV/K and at most 500. Any that it changes by over 5%, or doesn't give, is null, as is an axis's coefficient wherever its conductivity is. So is any mass or power factor that rests on one, or itself changes by over 10%, or whose best doping isn't settled.", "The highest power factor is sought among the dopings of 10¹⁷ to 10²¹ per cm³ that give the coefficient the carriers' own sign, and leave the Fermi level within 0.5 eV of the gap. At 300, 600 and 900 K it is still rising at one of those limits."]}, "run_times": {"this_property": ["r²SCAN single point, 2 runs (20 atoms): 8 s (25 k-points) and 22 s (108 k-points) on 4 vCPUs (AMD EPYC).", "r²SCAN single point with band energies (20 atoms, 25 k-points, bands at 26 k-points): 11 s on 16 vCPUs (AMD EPYC).", "r²SCAN single point with band energies (20 atoms, 25 k-points, bands at 3 k-points): 10 s on 4 vCPUs (AMD EPYC).", "r²SCAN+SOC single point with band energies, 2 runs (20 atoms, 25 k-points): 17 s (bands at 16 k-points) and 25 s (bands at 23 k-points) on 16 vCPUs (AMD EPYC).", "r²SCAN+SOC single point with band energies (20 atoms, 25 k-points, bands at 59 k-points): 95 s on 16 vCPUs (Intel Xeon).", "BoltzTraP2, band interpolation and Boltzmann transport, 3 runs (20 atoms, 24 bands): from 15 s to 18 s (both of those: 72 irreducible k-points) on 4 vCPUs (AMD EPYC), summing to 48 s.", "BoltzTraP2, band interpolation and search for valleys (20 atoms, 24 bands, 19 irreducible k-points): 3 s on 4 vCPUs (AMD EPYC).", "Together these used 46 vCPU-minutes."]}}